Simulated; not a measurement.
{"formula": "V2O5", "space_group": "Pmmn", "property": "vacancy", "of": {"defect": "O vacancy", "site": ["O", "4e", 0.25, 0.1032, 0.4852], "charge": 0}, "method": {"name": "r²SCAN+rVV10 supercell, relaxed in a fixed cell", "program": "dft", "known_error": "In 25 pure metals the vacancy's energy was 0.3 eV from the measured one on average and up to 1.1 eV off, and O's in twelve oxides 0.8 eV and up to 1.9; no alloy or metallic compound was checked, and of magnetic compounds only two oxides, whose O vacancies were 0.3 and 0.9 eV too high."}, "notes": ["It is in a supercell of 112 atoms that repeats every 11.0 Å.", "In the compound the chemical potential of O is at most its element's, and wherever it is lower, the vacancy costs less by as much.", "Only the neutral defect was calculated, though in a crystal with a gap a charged one may cost less.", "An element's sites are numbered in the order in which the structure lists them.", "The remaining notes are on the crystal's structure and ground state.", "A real form can lie above another if it is made at high pressure or temperature. DFT can also misrank two forms, as r²SCAN puts rutile above anatase, and hcp Co above bcc.", "In our tests on thirteen oxides of pentavalent V, the gap in r²SCAN was from 13% narrower than the measured one to 30% wider, and more often wider."], "caution": "The crystal's structure or ground state is in some doubt; see the notes after the results.", "values": {"formation_energy_with_its_atom_put_in_its_element_eV": 2.06, "the_same_with_no_atom_moved_eV": 3.85, "element_as": "O₂ molecules", "change_of_net_moment_muB": 2.0}, "structure": {"origin_choice": 2, "cell": {"a": 3.535, "b": 11.564, "c": 4.222}, "sites": [["V", "4e", 0.25, 0.1018, 0.1118], ["O", "2a", 0.25, 0.25, 1.0064], ["O", "4e", 0.25, 0.1032, 0.4852], ["O", "4e", 0.25, 0.5687, 0.9962]], "relaxed_in": "r²SCAN+rVV10", "starting_structure": "a measured one from the Crystallography Open Database"}, "ground_state": {"method": "r²SCAN+rVV10", "program": "dft", "energy_above_hull_meV_per_atom": 13, "magnetic_order": "none"}, "notes_on_the_results": {"notes": ["Of the sites that DFT relaxed, the cheapest is O2.", "Relaxing moves the nearest atom, V, by 1.01 Å outwards. The distances that shorten by 0.4 Å or more, to under 3.6 Å, are 1 O–V from 2.65 to 1.68 Å, 1 O–V from 2.65 to 2.17 Å, 1 V–V from 4.22 to 3.54 Å and 2 O–V from 3.89 to 3.41 Å.", "The largest moments of single atoms, up to 0.6 μB, are on 1 V at 1.6 Å and 1 V at 5.8 Å from the empty site. No start put an electron on a chosen atom, so other placements may be lower. The crystal's gap in r²SCAN+rVV10 is 2.05 eV, and the vacancy leaves 1.0 electrons in it, about 1.6 eV above the valence band, and 1.0 electrons in levels about 0.1 eV under the conduction band. In so small a cell, the vacancy's energy can lie 0.5 eV from a lone one's.", "A learned potential (PET-OMat) gave DFT its first guess, and found no other low minimum by pushing the atoms around this vacancy. From the undistorted crystal, DFT reached the same energy. Further sites were relaxed only with that potential, which puts O1 and O3 higher, though it can misrank them.", "The remaining notes are on the crystal's structure and ground state.", "The crystal lies 13 meV per atom above another structure of this formula, one from our own calculations in space group P4/n."]}, "run_times": {"this_property": ["The learned potential PET-OMat, relaxations of a supercell with a vacancy (111 atoms, 3 defect positions): 3.4 min on 16 vCPUs (Intel Xeon).", "r²SCAN+rVV10 relaxation in a fixed cell, 5 runs (4 k-points): from 35 s (112 atoms, 6 steps) to 2.1 min (111 atoms, spin-polarised, 10 steps) on 16 vCPUs (AMD EPYC), summing to 6.4 min.", "r²SCAN+rVV10 single point, 8 runs (111 atoms, spin-polarised): from 31 s (4 k-points) to 2.5 min (16 k-points) on 16 vCPUs (AMD EPYC), summing to 7.4 min.", "r²SCAN+rVV10 single point, 2 runs (14 atoms): 8 s (128 k-points) and 10 s (32 k-points) on 4 vCPUs (AMD EPYC).", "Together these used 4.6 vCPU-hours.", "Its runs, timed or not, include those on the perfect crystal, but not any shared ones behind its element's energy."]}}